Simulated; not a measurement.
{"material": "amorphous Ta₅₁Al₃₁Zr₁₈ oxide", "nominal_atomic_percent": {"Al": 10.0, "O": 67.74, "Ta": 16.45, "Zr": 5.81}, "how_its_cells_were_made": "The learned potential PET-MAD-S 1.6 cooled 6 melts of about 99 atoms (starting temperature 3900 to 4400 K) at 87 to 97 K/ps, with its pressure corrected to DFT's, to 45% of their starting temperature, and then to 300 K in a few ps. VASP, in r²SCAN+rVV10 without spin, then relaxed each glass's atoms and volume at 0 K. Springs kept the hot anions from pairing. So fast a quench leaves more disorder than a real glass has, and the composition may really crystallise or unmix.", "cell": "Number 4 of 6. One cell's values scatter about the glass's.", "atoms_in_the_cell": {"Al": 9, "O": 68, "Ta": 17, "Zr": 6}, "structure": {"method": "A learned potential's quench, last relaxed in r²SCAN+rVV10 by our DFT code.", "cubic_cell_side_angstrom": 10.925, "positions_angstrom": {"Al": [[6.9, 3.29, 6.16], [1.82, 3.4, 6.17], [3.45, 8.71, 7.88], [6.98, 6.24, 5.29], [2.92, 4.47, 10.09], [10.62, 6.94, 2.6], [6.65, 8.37, 7.59], [4.43, 2.61, 1.35], [7.76, 6.53, 9.95]], "O": [[7.13, 2.87, 9.9], [5.28, 5.35, 5.02], [7.97, 6.99, 0.71], [9.3, 5.76, 9.48], [7.39, 8.1, 9.17], [7.64, 2.72, 1.98], [9.83, 3.83, 0.74], [6.81, 0.05, 8.75], [0.44, 0.9, 6.79], [3.54, 7.21, 6.85], [3.06, 7.84, 1.57], [2.79, 1.97, 1.05], [0.67, 8.57, 2.63], [9.6, 9.5, 0.71], [9.61, 10.05, 4.15], [3.53, 7.88, 9.51], [0.32, 4.09, 5.64], [3.2, 10.47, 7.18], [9.24, 3.04, 4.35], [6.4, 5.48, 9.74], [1.22, 4.04, 10.05], [3.89, 10.87, 9.82], [5.63, 2.76, 5.04], [9.15, 7.9, 2.95], [9.71, 2.87, 8.95], [5.57, 0.5, 6.29], [9.52, 5.06, 2.95], [6.86, 0.48, 3.56], [1.18, 0.92, 10.04], [2.77, 5.09, 3.52], [3.03, 5.72, 0.45], [1.88, 8.48, 5.14], [7.05, 9.6, 1.66], [1.72, 10.85, 4.27], [3.15, 4.68, 5.99], [2.62, 2.61, 4.81], [0.25, 6.34, 1.02], [9.31, 0.93, 2.28], [1.0, 6.66, 9.52], [1.61, 8.84, 7.95], [7.04, 7.62, 4.18], [4.92, 2.11, 8.46], [9.5, 0.23, 8.74], [8.1, 0.67, 10.81], [4.21, 1.94, 3.21], [7.79, 4.64, 5.47], [7.72, 9.12, 6.4], [3.61, 7.29, 3.84], [7.76, 2.15, 7.12], [4.37, 10.07, 4.19], [8.96, 6.65, 5.52], [3.87, 5.0, 8.65], [10.46, 8.78, 6.38], [1.97, 2.92, 7.78], [4.66, 4.18, 2.35], [5.94, 4.21, 7.37], [0.49, 2.68, 2.76], [6.25, 6.79, 6.86], [9.9, 8.45, 9.1], [5.16, 9.15, 7.89], [5.6, 1.35, 1.03], [0.28, 6.31, 4.14], [0.79, 6.3, 6.81], [1.65, 9.32, 10.84], [4.33, 3.53, 10.69], [3.17, 10.56, 1.92], [5.64, 6.79, 2.04], [0.8, 0.24, 1.72]], "Ta": [[7.29, 7.86, 2.2], [5.67, 3.8, 9.31], [4.13, 3.78, 4.23], [10.35, 10.07, 2.28], [7.3, 0.9, 1.6], [9.74, 4.88, 4.83], [2.52, 0.13, 0.15], [3.89, 6.19, 2.25], [2.23, 7.57, 10.72], [8.97, 8.59, 5.15], [5.31, 0.7, 4.46], [9.53, 2.93, 2.5], [4.58, 5.65, 6.97], [8.25, 1.67, 8.85], [0.21, 7.66, 7.96], [10.65, 5.08, 10.61], [5.0, 0.28, 8.13]], "Zr": [[2.74, 9.12, 3.32], [2.0, 6.49, 5.16], [8.59, 9.73, 9.88], [2.01, 1.47, 2.96], [1.39, 10.25, 6.2], [0.49, 1.89, 8.53]]}}, "density": {"method": "The volume that VASP's r²SCAN+rVV10 gave after the learned potential's quench.", "known_error": "It was 4% from the measured density (root mean square) in 45 oxide glasses and dense films.", "g_per_cm3": 6.31}, "thermal_conductivity": {"method": "Calculated by the harmonic theory of Allen and Feldman, in r²SCAN+rVV10 without spin, by our plane-wave PAW DFT code. That relaxed the cell's atoms again at its volume, to 0.003 eV/Å, and found its force constants by perturbation theory, at 500 eV and Γ. They were interpolated to 4×4×4 wavevectors, with the long-ranged forces of the Born charges. A mode's diffusivity sums its couplings to the others by the heat flux, and we gave that sum's delta function a Gaussian's standard deviation of 1.2 meV, which is four spacings of the lower half of the modes. The modes have Bose–Einstein statistics, and the structure is frozen at every temperature. Anharmonicity, the long free paths of sound waves, any electrons' heat and a film's interfaces are left out.", "known_error": "It usually reads low, and it failed its check on films. For about 55 bulk oxide glasses at room temperature, it gave a median 0.8 of the measured value, and 0.65 to 1.1 for eight in ten. About a quarter of those were measured as diffusivities, which we multiplied by our own heat capacities. For 19 oxide and nitride films the median was 0.8 too, but that range was 0.5 to 1.6, and it predicted the changes between one laboratory's films no better than assuming none. In–Zn and In–Ga–Zn oxides read 0.45 to 0.75, and no oxide of Hf or Zr could be checked. Other temperatures are nearly unchecked, and the cold values can be much lower still, as Si₃N₄'s was at 100 K.", "at_300_k_w_per_m_k": 0.742, "along_x_y_and_z_at_300_k_w_per_m_k": [0.689, 0.727, 0.81], "by_temperature_w_per_m_k": {"100 K": 0.36, "150 K": 0.501, "200 K": 0.605, "250 K": 0.683, "300 K": 0.742, "400 K": 0.82, "500 K": 0.866, "600 K": 0.895}}, "dielectric_response": {"method": "Perturbation theory in r²SCAN+rVV10 by our DFT code, on a shifted 2×2×2 mesh, with the ions' part from the harmonic modes at Γ. One soft mode can dominate that part in a cell.", "known_error": "These weren't themselves checked against measurements. In 356 oxide cells both constants were a median 2% above those of a method in VASP, whose static constant erred by about 25% against measured oxides. That one was 1.6 to 1.8 times too high for five of nine films with much La or Zr, and only 0.4 to 0.6 of the four highest measured constants, those of Nb₂O₅, SrTa₂O₆, LaLuO₃ and a bismuth borate.", "electronic_dielectric_constant": 3.93, "static_dielectric_constant": 16.5, "mean_born_charges_e": {"Al": 3.23, "O": -2.31, "Ta": 5.71, "Zr": 5.17}}, "run_times": ["r²SCAN+rVV10 relaxation, perturbation theory with a field and Allen–Feldman sums in our DFT code (100 atoms): 513 s on 16 vCPUs (AMD EPYC)."]}